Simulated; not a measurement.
{"formula": "SrYNi2Si4", "space_group": "Amm2", "property": "orbital make-up of the electronic states", "method": {"name": "r²SCAN, with Löwdin's projections of the states", "program": "our DFT code", "known_error": "In our tests on 61 crystals, our DFT code and VASP agreed within 0.05 eV on a centre and 1 point on a share nine times in ten, but another choice of orbitals often changes a share by 10 to 60% of itself, and typically moves a centre by 0.1 eV, or by 0.3 for an early metal's d and 0.7 for a metal's p."}, "notes": ["Our DFT code projects the states on free atoms' orbitals, made orthogonal by Löwdin's method, and our own script averages over energy, so counts and shares are approximate.", "A shell's centre is the mean energy of the middle 80% of its filled states, over all its element's atoms, and its marks are the means around their 10% and 90% points. Its count includes its share of the bonds, so a formally empty shell has one too.", "Energies are from the Fermi level, and states are counted down to −12 eV, or −17 for Y 4d and Si 3p. A shell may have gaps between its marks, so its centre is a mean and needn't be a level. Weight in a distant band can pull a mark far out, and the centre too.", "Densities of states are of both spins, and are converged to about 5%, except beside narrow peaks and in dips. Those at the Fermi level are averaged over about 0.1 eV, so beside a steep edge they take in its tail.", "The rest of the states lies in shells that aren't named, such as most elements' outer s, or in no orbital, as between the atoms. Most metals' empty p shells aren't projected on, so their neighbours' counts and shares take in part of that weight.", "The empty d shell of Sr is projected on for the shares, and not for the counts.", "The d shells of Sr and Y are wide enough to take in part of the neighbours' states, so their weight in the filled states and at the Fermi level can be too high."], "values": {"filled_shells": {"Y 4d": {"electrons_per_atom": 2.2, "centre_eV": -2.83, "lower_mark_eV": -8.2, "upper_mark_eV": -0.4}, "Ni 3d": {"electrons_per_atom": 8.9, "centre_eV": -2.44, "lower_mark_eV": -3.9, "upper_mark_eV": -1.2}, "Si 3p": {"electrons_per_atom": 3.1, "centre_eV": -3.36, "lower_mark_eV": -7.2, "upper_mark_eV": -0.8}}, "states_at_the_fermi_level_per_eV_per_atom": 0.35, "mean_states_per_eV_per_atom_in_ranges_from_the_fermi_level": {"−1.5 to 0 eV": 0.54, "−0.3 to 0 eV": 0.42, "0 to 0.3 eV": 0.33, "0 to 1.5 eV": 0.28}, "shares_at_the_fermi_level_percent": {"Si 3p": 34, "Ni 3d": 26, "Y 4d": 17, "Sr 4d": 11, "the rest": 12}, "states_at_the_fermi_level_per_eV_per_atom_of_its_element": {"Sr 4d": 0.3, "Y 4d": 0.49, "Ni 3d": 0.36, "Si 3p": 0.24}}, "structure": {"cell": {"a": 3.981, "b": 4.111, "c": 16.764}, "sites": [["Sr", "2a", 0, 0, 0], ["Y", "2b", 0.5, 0, 0.2165], ["Ni", "2a", 0, 0, 0.7837], ["Ni", "2b", 0.5, 0, 0.4241], ["Si", "2a", 0, 0, 0.3538], ["Si", "2a", 0, 0, 0.6503], ["Si", "2b", 0.5, 0, 0.5691], ["Si", "2b", 0.5, 0, 0.8536]], "relaxed_in": "r²SCAN", "starting_structure": "a calculated one from the Open Quantum Materials Database"}, "ground_state": {"method": "r²SCAN", "program": "our DFT code", "energy_above_hull_meV_per_atom": 34, "magnetic_order": "none"}, "notes_on_the_results": {"notes": ["Within 1.5 eV of the Fermi level the density of states, per eV and atom and averaged over about 0.1 eV, is highest (0.78) at the lower end of that range. Within 1.5 eV of the Fermi level it is lowest (0.22) at +1.35 eV."]}, "run_times": {"this_property": ["Our DFT code, r²SCAN single point with density of states, 2 runs (8 atoms, 9×9×9 k-mesh, 17×17×17 k-mesh for the density of states): 52 to 55 s each on 16 vCPUs (AMD EPYC).", "Of these, the runs added for the analysis of the shells (methods run: r²SCAN) used 14 vCPU-minutes.", "Of these, the runs added for the analysis of the Fermi level (methods run: r²SCAN) used 15 vCPU-minutes.", "A calculation may also rest on runs that weren't added for it."]}}